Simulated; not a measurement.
{"series": "AlH3Cl*, on the clean faces of conductors", "what_changes": "the face", "about": "These values are gathered from the members' own records, and the series may have further members that aren't given here. A pair of members is compared in the methods that have both. The methods disagree on it if two put it in opposite orders, each by more than any stated margin, and it's otherwise too close to tell if one is within that margin. Signs are counted likewise. A percentage is null where the mean size is within the margin. Agreement between methods doesn't show that they're right.", "quantities": [{"quantity": "the energy of Al(solid) + HCl(g) + H2(g) → AlH3Cl*, in eV", "methods_and_checks": ["Plane-wave PAW DFT. rev-vdW-DF2 made the structures and vibrations, from starts that learned potentials proposed, and r²SCAN+rVV10, optB88-vdW and RPBE are single points on those structures. optB88-vdW is close kin to rev-vdW-DF2, so their agreement shows little, and RPBE has no dispersion, so it binds large fragments too weakly. A star marks what is adsorbed. Each fragment is alone in its cell on a clean face, where a film that grows is crowded and rough. Energies are electronic, with no zero-point energy unless they say so. Against 9 binding energies of H, O and small molecules on Ru, Rh and Ir, derived from measurements, the mean absolute error was 0.33 eV (29% of the mean size) in rev-vdW-DF2, 0.49 (43%) in r²SCAN+rVV10, 0.33 (29%) in optB88-vdW and 0.29 (25%) in RPBE. In rev-vdW-DF2, all of them were too strong. RPBE's error is mostly that of NH₃ and two alkanes, which it binds too weakly or not at all. In rev-vdW-DF2, 7 differences between them of over 0.2 eV (0.61 on average) were 25% off, and 100% had the right sign. So rev-vdW-DF2 missed our pass mark (0.2 eV and 25%, with differences under 50% off and 85% right in sign). Trends between faces are barely tested. No measured case had a halogen, a precursor or a large ligand, or was on Mo or a compound. In all 26 whole reactions that were checked against tabulated enthalpies (of metal halides, carbonyls and RuO₄), all four methods put the way from the gaseous precursor to the film too far uphill, by a mean 1.6 to 1.9 eV a molecule (47% to 57% of the mean size). Their spread doesn't show this error, and how it's shared among the steps is unknown."], "members": [{"member": "Al₃Sc(111)", "note": "In DFT 1 of its 6 starts didn't stay whole, and the lowest of those became AlH2Cl* + H*, so this minimum may be a high and short-lived one, whose energy is no guide to how strongly the face binds it.", "rev-vdW-DF2": -1.88, "r²SCAN+rVV10": -1.92, "optB88-vdW": -2.12, "RPBE": -1.22}, {"member": "Al₃Ta(110)", "rev-vdW-DF2": -2.35, "r²SCAN+rVV10": -2.52, "optB88-vdW": -2.5, "RPBE": -1.72}, {"member": "Al₃Ti(110)", "note": "In DFT 1 of its 6 starts didn't stay whole, and the lowest of those became AlH2Cl* + H*, so this minimum may be a high and short-lived one, whose energy is no guide to how strongly the face binds it.", "rev-vdW-DF2": -2.13, "r²SCAN+rVV10": -2.32, "optB88-vdW": -2.27, "RPBE": -1.5}, {"member": "Co(0001)", "rev-vdW-DF2": -3.31, "r²SCAN+rVV10": -3.41, "optB88-vdW": -3.35, "RPBE": -2.47}, {"member": "CoAl(110)", "rev-vdW-DF2": -3.61, "r²SCAN+rVV10": -4.01, "optB88-vdW": -3.68, "RPBE": -2.83}, {"member": "Cu(111)", "note": "In DFT 1 of its 4 starts didn't stay whole, and the lowest of those became AlH2Cl* + H*, so this minimum may be a high and short-lived one, whose energy is no guide to how strongly the face binds it.", "rev-vdW-DF2": -1.93, "r²SCAN+rVV10": -2.45, "optB88-vdW": -2.05, "RPBE": -1.22}, {"member": "Ir(111)", "note": "It is 1.03 eV higher in rev-vdW-DF2 in the lowest pose found with no bond past the usual limit.", "rev-vdW-DF2": -4.83, "r²SCAN+rVV10": -5.56, "optB88-vdW": -4.84, "RPBE": -4.07}, {"member": "IrAl(110)", "rev-vdW-DF2": -3.79, "r²SCAN+rVV10": -4.26, "optB88-vdW": -3.84, "RPBE": -3.07}, {"member": "Mo(110)", "note": "It is 0.12 eV higher in rev-vdW-DF2 in the lowest pose found with no bond past the usual limit. In DFT 2 of its 4 starts didn't stay whole, and the lowest of those became AlH* + Cl* + 2 H*, so this minimum may be a high and short-lived one, whose energy is no guide to how strongly the face binds it.", "rev-vdW-DF2": -3.45, "r²SCAN+rVV10": -3.8, "optB88-vdW": -3.54, "RPBE": -2.82}, {"member": "NiAl(100)", "rev-vdW-DF2": -3.37, "r²SCAN+rVV10": -3.71, "optB88-vdW": -3.59, "RPBE": -2.81}, {"member": "NiAl(110)", "rev-vdW-DF2": -2.35, "r²SCAN+rVV10": -2.79, "optB88-vdW": -2.44, "RPBE": -1.69}, {"member": "Ni₂Al₃(10-11)", "rev-vdW-DF2": -2.84, "r²SCAN+rVV10": -3.19, "optB88-vdW": -3.05, "RPBE": -2.34}, {"member": "Rh(111)", "rev-vdW-DF2": -4.26, "r²SCAN+rVV10": -4.85, "optB88-vdW": -4.29, "RPBE": -3.47}, {"member": "RhAl(110)", "rev-vdW-DF2": -3.35, "r²SCAN+rVV10": -3.74, "optB88-vdW": -3.41, "RPBE": -2.58}, {"member": "Ru(0001)", "rev-vdW-DF2": -4.38, "r²SCAN+rVV10": -4.93, "optB88-vdW": -4.4, "RPBE": -3.63}, {"member": "RuAl(100)", "rev-vdW-DF2": -3.37, "r²SCAN+rVV10": -3.59, "optB88-vdW": -3.55, "RPBE": -2.74}, {"member": "RuAl(110)", "rev-vdW-DF2": -3.58, "r²SCAN+rVV10": -4.11, "optB88-vdW": -3.59, "RPBE": -2.93}, {"member": "W(110)", "rev-vdW-DF2": -4.06, "r²SCAN+rVV10": -4.56, "optB88-vdW": -4.15, "RPBE": -3.49}, {"member": "γ-TiAl(110)", "note": "It is 0.11 eV higher in rev-vdW-DF2 in the lowest pose found with no bond past the usual limit.", "rev-vdW-DF2": -2.56, "r²SCAN+rVV10": -2.78, "optB88-vdW": -2.73, "RPBE": -1.98}, {"member": "η₂-CuAl(001)", "rev-vdW-DF2": -2.74, "r²SCAN+rVV10": -3.0, "optB88-vdW": -2.99, "RPBE": -2.18}, {"member": "θ-CuAl₂(001)", "rev-vdW-DF2": -2.33, "r²SCAN+rVV10": -2.61, "optB88-vdW": -2.51, "RPBE": -1.68}, {"member": "θ-CuAl₂(101)", "note": "In DFT 1 of its 6 starts didn't stay whole, and the lowest of those became AlH2Cl* + H*, so this minimum may be a high and short-lived one, whose energy is no guide to how strongly the face binds it.", "rev-vdW-DF2": -1.57, "r²SCAN+rVV10": -1.78, "optB88-vdW": -1.76, "RPBE": -0.9}], "agreement": {"margin": 0.05, "all methods but RPBE": {"on_each_member's_sign": {"agree": 22, "disagree": 0}, "on_each_pair's_order": {"agree": 215, "disagree": 6, "too_close_to_tell": 10}}, "all methods": {"on_each_member's_sign": {"agree": 22, "disagree": 0}, "on_each_pair's_order": {"agree": 212, "disagree": 6, "too_close_to_tell": 13}}, "r²SCAN+rVV10 against rev-vdW-DF2": {"on_each_member's_sign": {"agree": 22, "disagree": 0}, "on_each_pair's_order": {"agree": 220, "disagree": 1, "too_close_to_tell": 10}, "mean_difference": -0.357, "mean_absolute_difference_as_percent_of_the_mean_size": 11.5, "mean_absolute_difference_in_changes_between_members_as_percent_of_their_mean_size": 19.5}, "optB88-vdW against rev-vdW-DF2": {"on_each_member's_sign": {"agree": 22, "disagree": 0}, "on_each_pair's_order": {"agree": 217, "disagree": 0, "too_close_to_tell": 14}, "mean_difference": -0.119, "mean_absolute_difference_as_percent_of_the_mean_size": 3.8, "mean_absolute_difference_in_changes_between_members_as_percent_of_their_mean_size": 8.8}, "RPBE against rev-vdW-DF2": {"on_each_member's_sign": {"agree": 22, "disagree": 0}, "on_each_pair's_order": {"agree": 218, "disagree": 0, "too_close_to_tell": 13}, "mean_difference": 0.668, "mean_absolute_difference_as_percent_of_the_mean_size": 21.6, "mean_absolute_difference_in_changes_between_members_as_percent_of_their_mean_size": 9.8}}}]}